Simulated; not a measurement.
{"formula": "MgNiAu2", "space_group": "P4/mmm", "property": "band gap", "method": {"name": "HSE06, without phonons or spin–orbit coupling", "program": "dft", "known_error": "In our tests HSE06 closed several narrow gaps, of up to 0.3 eV, and an optical one of 0.75 eV. A zero can also be false where the real crystal has a lower symmetry."}, "values": {"band_gap_eV": 0.0, "band_gap_with_spin_orbit_eV": null}, "structure": {"cell": {"a": 4.03, "c": 3.755}, "sites": [["Mg", "1a", 0, 0, 0], ["Ni", "1c", 0.5, 0.5, 0], ["Au", "2e", 0, 0.5, 0.5]], "relaxed_in": "r²SCAN", "starting_structure": "a calculated one from the Alexandria database"}, "ground_state": {"method": "r²SCAN", "program": "dft", "energy_above_hull_meV_per_atom": 52, "band_gap_eV": 0.0, "band_gap_with_spin_orbit_eV": 0.0, "magnetic_order": "none"}, "notes_on_the_results": {"notes": ["HSE06 with spin–orbit coupling wasn't run, since so plain a metal would have no gap with it either."]}, "run_times": {"this_property": ["HSE06 single point with band energies (4 atoms, 250 k-points, bands at 8 k-points): 12 s on 16 vCPUs (AMD EPYC)."]}}